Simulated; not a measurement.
{"formula": "Mn2Ni4GaAl", "space_group": "P4/mmm", "property": "plasma frequency and Fermi velocity", "method": {"name": "r²SCAN", "program": "The DFT code and BoltzTraP2 26.3.1", "known_error": "In our tests on 28 metals, its plasma frequencies missed the measured ones by 13% in the median and were mostly too high, most of all in the magnets Fe and FeSn, at 1.7 and 2.6 times the measured."}, "notes": ["BoltzTraP2 interpolated the bands from 495 irreducible k-points. The sums over the Fermi surface are at 300 K, without spin–orbit coupling. The plasma frequency is Drude's, unscreened. All electrons are taken to have one mean free path λ, which isn't calculated. Correlations that make electrons heavier are left out.", "These are the figures of the magnetic order that is given, and can change much with that order.", "The remaining notes are on the crystal's structure and ground state.", "r²SCAN can give a metal moments that are too large, or that the real one lacks, and can choose the wrong order."], "structure": {"cell": {"a": 3.927, "c": 6.223}, "sites": [["Mn", "1a", 0, 0, 0], ["Mn", "1d", 0.5, 0.5, 0.5], ["Ni", "4i", 0, 0.5, 0.2485], ["Ga", "1b", 0, 0, 0.5], ["Al", "1c", 0.5, 0.5, 0]], "relaxed_in": "r²SCAN", "starting_structure": "a calculated one from the Open Quantum Materials Database"}, "values": {"plasma_frequency_eV": 6.39, "rms_fermi_velocity_1e5_m_per_s": 7.03, "resistivity_times_mean_free_path_1e-16_ohm_m2": 9.4, "lowest_plasma_frequency_eV": 5.83, "highest_plasma_frequency_eV": 7.37, "resistivity_times_mean_free_path_along_best_axis_1e-16_ohm_m2": 6.09, "resistivity_times_mean_free_path_along_worst_axis_1e-16_ohm_m2": 12.9, "spin_polarisation_of_current_percent": 58}, "ground_state": {"method": "r²SCAN", "program": "dft", "energy_above_hull_meV_per_atom": 0, "magnetic_order": "ferromagnetic"}, "notes_on_the_results": {"notes": ["The plasma frequency is 5.83 eV in the ab plane and 7.37 along c, with a root mean square of 6.39.", "The resistivity times λ is 12.9 × 10⁻¹⁶ Ω m² in the ab plane and 6.09 along c, with a harmonic mean of 9.40.", "The mean plasma frequency is 5.67 eV for the majority spin and 2.94 eV for the minority spin, which add in squares. In these sums the two spins have 0.17 and 0.21 states per eV and atom, with root-mean-square velocities of 9.32 and 4.35 × 10⁵ m/s. With one relaxation time, the current's spin polarisation is 58%, in favour of the majority spin."]}, "run_times": {"this_property": ["r²SCAN single point with band energies, 5 runs (8 atoms, 968 k-points, spin-polarised): from 12 s (bands at 84 k-points) to 27 s (bands at 320 k-points) on 16 vCPUs (AMD EPYC), summing to 94 s.", "BoltzTraP2, band interpolation and Boltzmann transport, 3 runs (8 atoms): from 31 s (12 bands, 196 irreducible k-points) to 34 s (11 bands, 84 irreducible k-points) on 4 vCPUs (AMD EPYC), summing to 96 s.", "Together these used 31 vCPU-minutes."]}}